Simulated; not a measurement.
{"formula": "SrCa2AsCl3", "space_group": "P4/mmm", "property": "electric field gradients and quadrupole couplings", "method": {"name": "r²SCAN+rVV10", "program": "dft", "known_error": "In our tests on 74 crystals, 83 quadrupole couplings of various elements lay typically 10% from the measured ones, and within 25% four times in five, though small ones can be far off."}, "notes": ["The gradients are for atoms at rest. Vzz is the tensor's principal value of largest size. A coupling is the size of eQVzz/h, for the isotope's tabulated quadrupole moment Q (Stone, IAEA, INDC(NDS)-0833, 2021). A site's number counts its element's sites in the structure's order.", "The remaining notes are on the crystal's structure and ground state.", "The gap in r²SCAN+rVV10 is typically 20 to 30% too narrow, by our tests."], "caution": "Some of these results are doubtful; see the notes after them.", "structure": {"cell": {"a": 5.788, "c": 5.952}, "sites": [["Sr", "1a", 0, 0, 0], ["Ca", "2e", 0, 0.5, 0.5], ["As", "1b", 0, 0, 0.5], ["Cl", "1d", 0.5, 0.5, 0.5], ["Cl", "2f", 0, 0.5, 0]], "relaxed_in": "r²SCAN+rVV10", "starting_structure": "a calculated one from the Open Quantum Materials Database"}, "values": {"sites": {"Sr": {"Vzz_1e21_V_per_m2": -8.7, "asymmetry": 0.0, "isotope": "87Sr", "quadrupole_coupling_size_MHz": 64.2, "highest_NQR_line_MHz": 10.7}, "Ca": {"Vzz_1e21_V_per_m2": -5.36, "asymmetry": 0.16, "isotope": "43Ca", "quadrupole_coupling_size_MHz": 5.29, "highest_NQR_line_MHz": 1.13}, "As": {"Vzz_1e21_V_per_m2": -2.71, "asymmetry": 0.0, "isotope": "75As", "quadrupole_coupling_size_MHz": 20.4, "highest_NQR_line_MHz": 10.2}, "Cl1": {"Vzz_1e21_V_per_m2": -5.16, "asymmetry": 0.0, "Vzz_axis": "along c", "isotope": "35Cl", "quadrupole_coupling_size_MHz": 10.2, "highest_NQR_line_MHz": 5.09}, "Cl2": {"Vzz_1e21_V_per_m2": -4.36, "asymmetry": 0.89, "Vzz_axis": "at right angles to c", "isotope": "35Cl", "quadrupole_coupling_size_MHz": 8.61, "highest_NQR_line_MHz": 4.84}}}, "ground_state": {"method": "r²SCAN+rVV10", "program": "dft", "energy_above_hull_meV_per_atom": 41, "magnetic_order": "none"}, "notes_on_the_results": {"notes": ["By Löwdin's projections, Cl1's p orbital along the axis of Vzz holds 1.90 electrons, and the two across it 1.82 each on average; Cl2's p orbital along the axis of Vzz holds 1.89 electrons, and the two across it 1.81 each on average. These counts move charge from anions to cations, so they compare only between sites with like neighbours, and to about 0.03 electron. In our tests an imbalance of under 0.2 electron followed the gradient poorly.", "Where the asymmetry is near 1, Vzz's sign and axis say little."]}, "run_times": {"this_property": ["r²SCAN+rVV10 single point with electric field gradients (7 atoms, 200 k-points): 7 s on 4 vCPUs (AMD EPYC).", "r²SCAN+rVV10 single point (7 atoms, 200 k-points): 12 s on 4 vCPUs (Intel Xeon).", "Together these used 76 vCPU-seconds."]}}